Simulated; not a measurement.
{"material": "ZrPt₃ on InGaAs₂(001)", "family": "metallic compounds on III–V and II–VI semiconductors", "design": {"semiconductor": "InGaAs2", "face": "(001)", "contact": "ZrPt3"}, "name": "ZrPt₃ on InGaAs₂(001)", "semiconductor": "InGaAs2", "semiconductor_face": "(001)", "contact": "ZrPt3", "contact_structure": "relaxed from COD 1522858", "contact_space_group": "Pm-3m", "spin": "none, so any magnetic order is left out", "terminating_element": null, "segregated_element": null, "method": "Periodic cells of alternating semiconductor and contact, each with two interfaces and its own orientation of the contact, which takes the strain. The learned potential PET-MAD chose each cell's endings and arrangement. Our DFT code then relaxed all but the semiconductor's middle in r²SCAN (PAW, 480 eV). A barrier joins r²SCAN's Fermi level to the bulk's HSE06 band edges through the electrostatic potential in that middle, with spin–orbit coupling in the valence edge. It and the interface energy are means of the cell's two interfaces. The interface energy is against the bulk semiconductor and the strained contact, whose strain energy is the learned potential's, at the chemical potentials given, which are in the middle of any range that is left free, and against the pure element for any added atoms. That with no reservoir has each cell at the potentials that favour it least, of those that the two crystals allow with the difference between the two mixed elements held as given. A relaxation has settled once its forces are under 0.12 eV/Å and the next step promises under 0.03 eV, or once they are under 0.35 eV/Å and two steps have gained under 0.03 eV.", "check_against_measurements": {"summary": "This method failed its comparison with measurements on such contacts. Against 47 published barriers of cleanly laid contacts on III–V crystals, nearly all pure metals and two on an antimony-covered face, it was 0.30 eV off (root mean square), and 0.19 eV too low on average. The difference between two contacts on one crystal was 0.22 eV off, which is worse than the 0.17 eV of predicting none, though the difference between two semiconductors under one metal did beat that. These compounds, the ordered alloys and interface energies are unchecked. So these values are this method's, and aren't known to be a real contact's.", "properties": {}}, "notes": ["arsenic's chemical potential is against its layers as r²SCAN relaxed them, which lie much further apart than in grey arsenic", "every interface is clean and at 0 K; the search lets the outer 3 to 4 Å of each crystal mix, which for a reactive metal can take up most or all of the contact, as that may be only 11 Å thick", "the search is short and can miss the lowest arrangement, and the barriers have no image lowering or band bending", "the k-mesh is shifted to leave out the zone's centre, so states at a band's very edge aren't sampled; a negative barrier means that the Fermi level lies in the band, and its size is rough", "VASP supplied the band edges' small steps from the k-mesh to the true extrema, and the spin–orbit shift", "the two mixed elements' chemical potentials differ as the energies of formation of InAs and GaAs do, or as nearly as the contact allows", "InGaAs₂ is an ordered crystal, which stands for the alloy with equal parts"], "caution": "Some of these results are doubtful; see the notes after them.", "electron_barrier_eV": 0.04, "hole_barrier_eV": 0.48, "hse06_band_gap_eV": 0.52, "interface_energy_J_per_m2": 1.09, "interface_energy_with_no_reservoir_J_per_m2": 1.57, "values_are": "means over the cells", "cells_without_a_result": 0, "barrier_standard_error_eV": 0.08, "barrier_standard_error_is": "from the difference between a cell's two interfaces", "chemical_potentials_against_the_elements_eV": {"In": -0.36, "Ga": -0.49, "As": -0.36, "Zr": -2.22, "Pt": -0.74}, "cells": [{"contact_face": "(111)", "contact_strains_percent": [3.3, -0.6], "area_angstrom2": 86.3, "formula": "As41Ga21In26Pt54Zr17", "electron_barrier_eV": -0.06, "hole_barrier_eV": 0.58, "interface_energy_J_per_m2": 1.1, "rough_electron_barriers_at_the_semiconductors_upper_and_lower_faces_from_the_field_in_its_middle_eV": [-0.36, 0.23], "k_mesh": [6, 2, 1], "largest_force_eV_per_angstrom": 0.06, "relaxation_settled": true, "thickest_mixed_layer_angstrom": 0.0, "contact_atoms": 71, "contact_atoms_over_3.6_angstrom_from_the_semiconductors": 47, "structure_from_the_learned_potential": {"lattice_angstrom": [[4.154, 4.154, 0.0], [-12.462, 8.308, 0.0], [-1.836, 1.235, 39.993]], "species": ["Zr", "Zr", "Pt", "Zr", "Pt", "Pt", "Pt", "Pt", "Pt", "Pt", "Pt", "Pt", "Pt", "Pt", "Pt", "Pt", "Zr", "Pt", "Pt", "Pt", "Pt", "Pt", "In", "Zr", "Ga", "In", "In", "In", "In", "As", "As", "As", "As", "As", "Ga", "Ga", "Ga", "Ga", "Ga", "As", "As", "As", "As", "As", "In", "In", "In", "In", "In", "As", "As", "As", "As", "As", "Ga", "Ga", "Ga", "Ga", "Ga", "As", "As", "As", "As", "As", "In", "In", "In", "In", "In", "As", "As", "As", "As", "As", "Ga", "Ga", "Ga", "Ga", "Ga", "As", "As", "As", "As", "As", "In", "In", "In", "In", "In", "As", "As", "As", "As", "As", "Ga", "Ga", "Ga", "Ga", "Ga", "As", "As", "As", "As", "As", "As", "In", "In", "In", "In", "In", "In", "Zr", "Pt", "Pt", "Pt", "Pt", "Pt", "Pt", "Pt", "Pt", "Pt", "Zr", "Zr", "Pt", "Pt", "Pt", "Pt", "Pt", "Pt", "Pt", "Pt", "Pt", "Zr", "Zr", "Zr", "Pt", "Pt", "Pt", "Pt", "Pt", "Pt", "Pt", "Pt", "Pt", "Zr", "Zr", "Zr", "Pt", "Pt", "Pt", "Pt", "Pt", "Pt", "Pt", "Pt", "Pt", "Zr", "Zr", "Zr"], "cartesian_positions_angstrom": [[0.058, 4.46, -14.677], [-6.877, 11.346, -14.675], [-3.431, 7.882, -14.818], [-5.481, 5.808, -14.676], [-6.213, 8.562, -14.823], [-0.624, 7.203, -14.798], [-8.247, 6.516, -14.802], [-2.693, 5.129, -14.762], [2.836, 3.777, -14.73], [-1.957, 2.379, -14.739], [-8.957, 9.26, -14.739], [0.766, 1.672, -14.685], [-5.687, 10.117, -12.564], [-7.134, 5.302, -12.502], [-5.048, 7.439, -12.478], [0.558, 6.162, -12.491], [-7.756, 8.057, -12.535], [-1.629, 4.007, -12.373], [-8.442, 10.875, -12.43], [1.308, 3.327, -12.377], [-4.372, 4.684, -12.456], [-10.504, 8.81, -12.331], [-2.286, 6.761, -12.212], [-0.826, 1.224, -12.485], [0.013, 4.645, -10.617], [-5.934, 6.108, -10.242], [-6.418, 11.058, -10.243], [-2.483, 2.962, -10.018], [2.075, 2.057, -10.106], [-0.178, 2.079, -8.674], [-8.284, 6.3, -8.84], [-3.77, 6.214, -8.823], [-0.41, 6.143, -8.65], [-8.307, 10.437, -8.532], [-8.23, 8.248, -7.29], [-4.171, 4.352, -7.262], [-4.144, 8.288, -7.441], [-0.038, 0.059, -7.213], [-0.002, 4.14, -7.251], [-10.355, 8.319, -5.937], [-6.26, 4.164, -5.96], [-6.162, 8.307, -5.948], [2.049, 4.154, -5.883], [-2.096, 4.134, -5.906], [-6.231, 10.385, -4.323], [-2.077, 6.231, -4.323], [-6.231, 6.231, -4.323], [-10.385, 10.385, -4.323], [-2.077, 2.077, -4.323], [-8.308, 6.231, -2.726], [0.0, 6.231, -2.726], [-4.154, 6.231, -2.726], [-8.308, 10.385, -2.726], [0.0, 2.077, -2.726], [-8.308, 8.308, -1.363], [-4.154, 4.154, -1.363], [-4.154, 8.308, -1.363], [0.0, 0.0, -1.363], [0.0, 4.154, -1.363], [-10.385, 8.308, 0.0], [-6.231, 4.154, 0.0], [-6.231, 8.308, 0.0], [2.077, 4.154, 0.0], [-2.077, 4.154, 0.0], [-6.231, 10.385, 1.597], [-2.077, 6.231, 1.597], [-6.231, 6.231, 1.597], [-10.385, 10.385, 1.597], [-2.077, 2.077, 1.597], [-8.308, 6.231, 3.195], [0.0, 6.231, 3.195], [-4.154, 6.231, 3.195], [-8.308, 10.385, 3.195], [0.0, 2.077, 3.195], [-8.308, 8.308, 4.557], [-4.154, 4.154, 4.557], [-4.154, 8.308, 4.557], [0.0, 0.0, 4.557], [0.0, 4.154, 4.557], [-10.385, 8.303, 5.916], [-6.221, 4.129, 5.945], [-6.226, 8.299, 5.922], [2.063, 4.176, 5.943], [-2.079, 4.148, 5.947], [2.018, 2.073, 7.481], [-6.197, 10.381, 7.488], [-6.186, 6.225, 7.5], [-2.13, 2.09, 7.56], [-2.058, 6.209, 7.557], [-8.325, 10.414, 9.027], [-8.266, 6.186, 9.099], [-0.022, 2.064, 9.156], [-4.147, 6.227, 9.166], [-0.02, 6.234, 9.238], [-8.307, 8.33, 10.293], [3.964, 4.118, 10.451], [-3.981, 8.288, 10.514], [-0.06, 4.115, 10.557], [-4.216, 4.192, 10.588], [-10.396, 8.231, 11.663], [-6.25, 8.371, 11.781], [-2.129, 4.116, 11.948], [2.041, 3.897, 12.032], [-6.227, 4.332, 12.153], [-5.884, 10.431, 13.066], [-2.714, 2.198, 13.669], [-1.67, 5.988, 13.741], [-9.804, 9.786, 13.728], [-7.345, 6.829, 13.787], [-4.184, 7.803, 13.837], [-0.301, 0.284, 13.986], [-6.407, 10.32, 15.937], [-0.125, 6.202, 15.955], [-8.48, 8.266, 15.94], [-2.236, 4.098, 16.009], [-9.153, 11.002, 16.03], [-5.736, 7.518, 16.023], [-7.81, 5.396, 16.032], [-2.974, 6.805, 16.039], [-1.575, 1.412, 16.066], [-11.167, 8.986, 16.049], [-5.031, 4.76, 16.082], [0.516, 3.423, 16.111], [-3.878, 3.608, 18.319], [-10.097, 7.746, 18.285], [0.976, 5.0, 18.328], [-5.273, 9.147, 18.297], [-7.991, 9.856, 18.306], [-2.466, 8.444, 18.321], [1.679, 2.263, 18.333], [-4.575, 6.342, 18.327], [-1.066, 2.942, 18.356], [-1.778, 5.684, 18.268], [-7.346, 7.074, 18.251], [3.765, 4.316, 18.293], [-1.322, 7.29, 20.64], [0.067, 1.766, 20.643], [-6.864, 8.673, 20.605], [-0.624, 4.542, 20.652], [-7.555, 11.46, 20.616], [-6.178, 5.906, 20.623], [-3.388, 5.219, 20.633], [2.15, 3.857, 20.638], [-8.941, 6.602, 20.599], [-2.706, 2.468, 20.69], [-9.625, 9.372, 20.643], [-4.097, 7.987, 20.655], [-2.211, 4.075, 22.952], [-9.174, 10.996, 22.918], [-7.782, 5.442, 22.909], [-1.539, 1.302, 22.951], [-8.479, 8.2, 22.887], [-2.932, 6.826, 22.938], [-0.158, 6.144, 22.956], [-11.251, 8.908, 22.922], [-5.707, 7.51, 22.915], [0.539, 3.376, 22.922], [-6.385, 10.269, 22.896], [-5.015, 4.77, 22.954]]}, "structure_relaxed_in_r2scan": {"lattice_angstrom": [[4.154, 4.154, 0.0], [-12.462, 8.308, 0.0], [-1.803, 1.216, 40.008]], "species": ["Zr", "Zr", "Pt", "Zr", "Pt", "Pt", "Pt", "Pt", "Pt", "Pt", "Pt", "Pt", "Pt", "Pt", "Pt", "Pt", "Zr", "Pt", "Pt", "Pt", "Pt", "Pt", "In", "Zr", "Ga", "In", "In", "In", "In", "As", "As", "As", "As", "As", "Ga", "Ga", "Ga", "Ga", "Ga", "As", "As", "As", "As", "As", "In", "In", "In", "In", "In", "As", "As", "As", "As", "As", "Ga", "Ga", "Ga", "Ga", "Ga", "As", "As", "As", "As", "As", "In", "In", "In", "In", "In", "As", "As", "As", "As", "As", "Ga", "Ga", "Ga", "Ga", "Ga", "As", "As", "As", "As", "As", "In", "In", "In", "In", "In", "As", "As", "As", "As", "As", "Ga", "Ga", "Ga", "Ga", "Ga", "As", "As", "As", "As", "As", "As", "In", "In", "In", "In", "In", "In", "Zr", "Pt", "Pt", "Pt", "Pt", "Pt", "Pt", "Pt", "Pt", "Pt", "Zr", "Zr", "Pt", "Pt", "Pt", "Pt", "Pt", "Pt", "Pt", "Pt", "Pt", "Zr", "Zr", "Zr", "Pt", "Pt", "Pt", "Pt", "Pt", "Pt", "Pt", "Pt", "Pt", "Zr", "Zr", "Zr", "Pt", "Pt", "Pt", "Pt", "Pt", "Pt", "Pt", "Pt", "Pt", "Zr", "Zr", "Zr"], "cartesian_positions_angstrom": [[0.054, 4.463, -14.71], [-6.87, 11.355, -14.681], [-3.426, 7.887, -14.86], [-5.48, 5.802, -14.679], [-6.204, 8.572, -14.857], [-0.607, 7.193, -14.836], [-8.254, 6.508, -14.854], [-2.707, 5.118, -14.812], [2.823, 3.773, -14.763], [-1.954, 2.375, -14.782], [-8.955, 9.271, -14.774], [0.777, 1.688, -14.734], [-5.674, 10.111, -12.598], [-7.132, 5.337, -12.537], [-5.066, 7.437, -12.514], [0.628, 6.13, -12.522], [-7.766, 8.065, -12.579], [-1.598, 3.979, -12.422], [-8.461, 10.885, -12.466], [1.267, 3.318, -12.4], [-4.361, 4.647, -12.478], [-10.51, 8.807, -12.372], [-2.309, 6.77, -12.3], [-0.803, 1.197, -12.53], [-0.053, 4.721, -10.648], [-5.96, 6.125, -10.263], [-6.39, 10.903, -10.26], [-2.416, 2.916, -10.02], [2.1, 2.052, -10.141], [-0.133, 2.075, -8.645], [-8.275, 6.317, -8.769], [-3.825, 6.219, -8.792], [-0.308, 6.143, -8.613], [-8.307, 10.442, -8.515], [-8.237, 8.269, -7.255], [-4.205, 4.386, -7.232], [-4.157, 8.29, -7.426], [-0.033, 0.048, -7.203], [0.008, 4.142, -7.227], [-10.362, 8.321, -5.918], [-6.279, 4.163, -5.934], [-6.167, 8.313, -5.922], [2.059, 4.152, -5.866], [-2.112, 4.134, -5.903], [-6.231, 10.385, -4.323], [-2.077, 6.231, -4.323], [-6.231, 6.231, -4.323], [-10.385, 10.385, -4.323], [-2.077, 2.077, -4.323], [-8.308, 6.231, -2.726], [0.0, 6.231, -2.726], [-4.154, 6.231, -2.726], [-8.308, 10.385, -2.726], [0.0, 2.077, -2.726], [-8.308, 8.308, -1.363], [-4.154, 4.154, -1.363], [-4.154, 8.308, -1.363], [0.0, 0.0, -1.363], [0.0, 4.154, -1.363], [-10.385, 8.308, 0.0], [-6.231, 4.154, 0.0], [-6.231, 8.308, 0.0], [2.077, 4.154, 0.0], [-2.077, 4.154, 0.0], [-6.231, 10.385, 1.597], [-2.077, 6.231, 1.597], [-6.231, 6.231, 1.597], [-10.385, 10.385, 1.597], [-2.077, 2.077, 1.597], [-8.308, 6.231, 3.195], [0.0, 6.231, 3.195], [-4.154, 6.231, 3.195], [-8.308, 10.385, 3.195], [0.0, 2.077, 3.195], [-8.308, 8.308, 4.557], [-4.154, 4.154, 4.557], [-4.154, 8.308, 4.557], [0.0, 0.0, 4.557], [0.0, 4.154, 4.557], [-10.384, 8.304, 5.911], [-6.222, 4.125, 5.928], [-6.228, 8.295, 5.915], [2.064, 4.169, 5.927], [-2.08, 4.146, 5.934], [2.022, 2.074, 7.49], [-6.196, 10.376, 7.49], [-6.185, 6.214, 7.498], [-2.124, 2.081, 7.554], [-2.05, 6.206, 7.554], [-8.321, 10.415, 9.024], [-8.262, 6.169, 9.091], [-0.029, 2.063, 9.143], [-4.141, 6.203, 9.151], [-0.013, 6.214, 9.22], [-8.312, 8.319, 10.285], [3.968, 4.123, 10.458], [-3.967, 8.263, 10.507], [-0.066, 4.102, 10.558], [-4.186, 4.166, 10.574], [-10.39, 8.247, 11.647], [-6.252, 8.36, 11.769], [-2.12, 4.09, 11.948], [2.033, 3.898, 12.011], [-6.202, 4.305, 12.117], [-5.88, 10.433, 13.042], [-2.756, 2.152, 13.648], [-1.644, 6.015, 13.7], [-9.814, 9.834, 13.708], [-7.398, 6.924, 13.808], [-4.154, 7.902, 13.855], [-0.281, 0.343, 13.972], [-6.431, 10.338, 15.972], [-0.18, 6.189, 15.998], [-8.484, 8.284, 15.971], [-2.261, 4.112, 16.004], [-9.165, 11.033, 16.041], [-5.731, 7.534, 16.031], [-7.806, 5.439, 16.051], [-2.969, 6.837, 16.033], [-1.606, 1.414, 16.072], [-11.181, 8.999, 16.074], [-5.008, 4.773, 16.139], [0.477, 3.425, 16.147], [-3.865, 3.618, 18.344], [-10.092, 7.761, 18.307], [0.988, 5.013, 18.355], [-5.27, 9.163, 18.302], [-7.998, 9.866, 18.316], [-2.482, 8.447, 18.338], [1.677, 2.266, 18.352], [-4.562, 6.368, 18.334], [-1.08, 2.944, 18.369], [-1.787, 5.688, 18.286], [-7.344, 7.093, 18.271], [3.763, 4.323, 18.308], [-1.314, 7.294, 20.635], [0.076, 1.767, 20.647], [-6.854, 8.674, 20.598], [-0.616, 4.543, 20.647], [-7.547, 11.459, 20.617], [-6.167, 5.911, 20.614], [-3.382, 5.223, 20.633], [2.157, 3.855, 20.645], [-8.931, 6.601, 20.595], [-2.696, 2.468, 20.702], [-9.611, 9.374, 20.659], [-4.086, 7.987, 20.671], [-2.196, 4.068, 22.937], [-9.156, 10.986, 22.914], [-7.761, 5.435, 22.901], [-1.519, 1.294, 22.947], [-8.454, 8.191, 22.881], [-2.914, 6.821, 22.928], [-0.14, 6.136, 22.938], [-11.227, 8.899, 22.908], [-5.696, 7.495, 22.904], [0.556, 3.363, 22.93], [-6.368, 10.258, 22.904], [-5.003, 4.759, 22.96]]}}, {"contact_face": "(110)", "contact_strains_percent": [3.3, -2.6], "area_angstrom2": 69.0, "formula": "As26Ga14In14Pt41Zr12", "electron_barrier_eV": 0.02, "hole_barrier_eV": 0.5, "interface_energy_J_per_m2": 1.1, "depth_of_the_deepest_atom_whose_bonding_differs_from_the_bulks_angstrom": 5.8, "k_mesh": [4, 2, 1], "largest_force_eV_per_angstrom": 0.088, "relaxation_settled": true, "thickest_mixed_layer_angstrom": 2.1, "contact_atoms": 53, "contact_atoms_over_3.6_angstrom_from_the_semiconductors": 26, "structure_from_the_learned_potential": {"lattice_angstrom": [[4.154, 4.154, 0.0], [-8.308, 8.308, 0.0], [0.246, -0.278, 32.278]], "species": ["Pt", "Pt", "Pt", "Pt", "Pt", "Pt", "Pt", "Pt", "Pt", "Zr", "Zr", "Zr", "Pt", "Pt", "Pt", "Pt", "Pt", "In", "In", "As", "Ga", "Ga", "Ga", "Ga", "As", "As", "As", "As", "As", "In", "In", "In", "In", "As", "As", "As", "As", "Ga", "Ga", "Ga", "Ga", "As", "As", "As", "As", "In", "In", "In", "In", "As", "As", "As", "As", "Ga", "Ga", "Ga", "Ga", "As", "As", "As", "As", "In", "In", "In", "In", "As", "Pt", "As", "As", "Ga", "Pt", "Pt", "As", "Pt", "Pt", "Pt", "Ga", "Zr", "Zr", "Zr", "Pt", "Pt", "Pt", "Pt", "Pt", "Pt", "Pt", "Pt", "Pt", "Pt", "Pt", "Pt", "Zr", "Zr", "Zr", "Pt", "Pt", "Pt", "Pt", "Pt", "Pt", "Pt", "Pt", "Pt", "Zr", "Zr", "Zr"], "cartesian_positions_angstrom": [[-3.956, 8.181, -12.533], [-0.505, 0.611, -12.481], [-3.239, 3.355, -12.464], [1.566, 2.683, -12.532], [-5.997, 6.166, -12.538], [-1.188, 5.429, -12.471], [-4.282, 10.609, -11.16], [1.238, 5.108, -11.098], [-1.516, 7.935, -11.105], [-6.383, 8.602, -11.133], [-3.593, 5.759, -11.14], [-0.818, 3.007, -10.902], [-4.067, 8.145, -9.724], [1.671, 2.64, -9.747], [-0.423, 0.441, -9.632], [-3.38, 3.368, -9.554], [-1.236, 5.561, -9.607], [-2.155, 10.156, -9.431], [-2.932, 0.931, -8.258], [-3.191, 6.389, -8.256], [-0.22, 8.416, -7.385], [-4.319, 9.129, -7.396], [0.034, -0.656, -7.319], [-1.458, 3.734, -7.903], [0.335, 2.022, -7.854], [-2.271, 8.321, -6.03], [-6.213, 8.3, -5.985], [2.192, 4.177, -5.93], [-2.465, 4.144, -5.785], [-2.077, 6.231, -4.323], [-6.231, 6.231, -4.323], [2.077, 2.077, -4.323], [2.077, 6.231, -4.323], [0.0, 6.231, -2.726], [-4.154, 6.231, -2.726], [-4.154, 10.385, -2.726], [0.0, 2.077, -2.726], [0.0, 8.308, -1.363], [-4.154, 8.308, -1.363], [0.0, 0.0, -1.363], [0.0, 4.154, -1.363], [-2.077, 8.308, 0.0], [-6.231, 8.308, 0.0], [2.077, 4.154, 0.0], [-2.077, 4.154, 0.0], [-2.077, 6.231, 1.597], [-6.231, 6.231, 1.597], [2.077, 2.077, 1.597], [2.077, 6.231, 1.597], [0.0, 6.231, 3.195], [-4.154, 6.231, 3.195], [-4.154, 10.385, 3.195], [0.0, 2.077, 3.195], [0.0, 8.308, 4.557], [-4.154, 8.308, 4.557], [0.0, 0.0, 4.557], [0.0, 4.154, 4.557], [-2.111, 8.289, 5.857], [-6.223, 8.343, 6.086], [2.081, 4.157, 5.943], [-2.053, 4.094, 5.906], [-1.616, 6.205, 7.33], [-6.155, 6.126, 7.535], [-2.12, 2.081, 7.598], [-6.109, 10.483, 7.726], [-4.394, 5.028, 9.235], [0.023, 6.68, 9.391], [0.328, 4.074, 9.523], [-3.684, 10.004, 9.736], [-2.466, 6.401, 9.999], [-1.142, 1.862, 10.061], [2.608, 3.177, 10.235], [1.019, 1.506, 11.221], [-5.714, 5.956, 11.206], [-3.797, 8.006, 11.264], [-0.852, 5.038, 11.455], [-2.717, 3.352, 11.38], [1.699, 4.652, 12.417], [-4.109, 10.498, 12.513], [-1.324, 7.634, 12.57], [-3.387, 5.536, 12.631], [-6.164, 8.28, 12.708], [-0.529, 2.66, 12.779], [1.091, 7.146, 13.988], [-3.699, 7.979, 14.062], [-1.658, 10.019, 14.05], [3.877, 4.423, 14.126], [1.892, 2.44, 14.12], [-0.923, 5.158, 14.131], [-4.043, 10.354, 15.499], [1.49, 4.824, 15.497], [-1.275, 7.597, 15.452], [-6.116, 8.27, 15.51], [-0.609, 2.75, 15.551], [-3.354, 5.49, 15.427], [-3.688, 7.921, 16.906], [1.824, 2.392, 16.936], [-0.938, 5.177, 16.935], [-5.769, 5.849, 16.896], [-0.239, 0.321, 16.955], [-3.026, 3.09, 16.915], [-6.135, 8.277, 18.351], [-0.612, 2.74, 18.402], [-3.349, 5.492, 18.338], [-4.045, 10.353, 18.345], [1.482, 4.827, 18.345], [-1.27, 7.591, 18.381]]}, "structure_relaxed_in_r2scan": {"lattice_angstrom": [[4.154, 4.154, 0.0], [-8.308, 8.308, 0.0], [0.206, -0.255, 32.254]], "species": ["Pt", "Pt", "Pt", "Pt", "Pt", "Pt", "Pt", "Pt", "Pt", "Zr", "Zr", "Zr", "Pt", "Pt", "Pt", "Pt", "Pt", "In", "In", "As", "Ga", "Ga", "Ga", "Ga", "As", "As", "As", "As", "As", "In", "In", "In", "In", "As", "As", "As", "As", "Ga", "Ga", "Ga", "Ga", "As", "As", "As", "As", "In", "In", "In", "In", "As", "As", "As", "As", "Ga", "Ga", "Ga", "Ga", "As", "As", "As", "As", "In", "In", "In", "In", "As", "Pt", "As", "As", "Ga", "Pt", "Pt", "As", "Pt", "Pt", "Pt", "Ga", "Zr", "Zr", "Zr", "Pt", "Pt", "Pt", "Pt", "Pt", "Pt", "Pt", "Pt", "Pt", "Pt", "Pt", "Pt", "Zr", "Zr", "Zr", "Pt", "Pt", "Pt", "Pt", "Pt", "Pt", "Pt", "Pt", "Pt", "Zr", "Zr", "Zr"], "cartesian_positions_angstrom": [[-3.943, 8.183, -12.51], [-0.478, 0.612, -12.449], [-3.221, 3.356, -12.472], [1.586, 2.682, -12.499], [-5.977, 6.157, -12.516], [-1.167, 5.414, -12.468], [-4.258, 10.612, -11.143], [1.252, 5.126, -11.118], [-1.498, 7.897, -11.14], [-6.373, 8.592, -11.079], [-3.557, 5.743, -11.127], [-0.782, 3.015, -10.891], [-4.01, 8.152, -9.698], [1.724, 2.639, -9.705], [-0.414, 0.424, -9.595], [-3.369, 3.374, -9.559], [-1.245, 5.582, -9.589], [-2.075, 10.108, -9.482], [-2.935, 0.932, -8.291], [-3.06, 6.542, -8.099], [-0.182, 8.567, -7.415], [-4.391, 9.214, -7.391], [-0.053, -0.707, -7.275], [-1.444, 3.732, -7.901], [0.345, 2.021, -7.827], [-2.262, 8.292, -6.088], [-6.251, 8.271, -6.01], [2.107, 4.196, -5.924], [-2.47, 4.148, -5.774], [-2.077, 6.231, -4.323], [-6.231, 6.231, -4.323], [2.077, 2.077, -4.323], [2.077, 6.231, -4.323], [0.0, 6.231, -2.726], [-4.154, 6.231, -2.726], [-4.154, 10.385, -2.726], [0.0, 2.077, -2.726], [0.0, 8.308, -1.363], [-4.154, 8.308, -1.363], [0.0, 0.0, -1.363], [0.0, 4.154, -1.363], [-2.077, 8.308, 0.0], [-6.231, 8.308, 0.0], [2.077, 4.154, 0.0], [-2.077, 4.154, 0.0], [-2.077, 6.231, 1.597], [-6.231, 6.231, 1.597], [2.077, 2.077, 1.597], [2.077, 6.231, 1.597], [0.0, 6.231, 3.195], [-4.154, 6.231, 3.195], [-4.154, 10.385, 3.195], [0.0, 2.077, 3.195], [0.0, 8.308, 4.557], [-4.154, 8.308, 4.557], [0.0, 0.0, 4.557], [0.0, 4.154, 4.557], [-2.101, 8.306, 5.863], [-6.217, 8.313, 6.064], [2.083, 4.124, 5.906], [-2.05, 4.083, 5.905], [-1.573, 6.207, 7.317], [-6.097, 6.125, 7.588], [-2.099, 2.026, 7.569], [-6.07, 10.45, 7.714], [-4.341, 5.021, 9.284], [0.093, 6.633, 9.368], [0.251, 4.088, 9.515], [-3.668, 10.026, 9.744], [-2.434, 6.443, 9.991], [-1.109, 1.902, 10.047], [2.566, 3.246, 10.188], [1.037, 1.583, 11.244], [-5.738, 5.965, 11.237], [-3.797, 8.026, 11.285], [-0.864, 5.092, 11.477], [-2.732, 3.341, 11.435], [1.7, 4.618, 12.372], [-4.134, 10.515, 12.468], [-1.363, 7.652, 12.583], [-3.421, 5.551, 12.642], [-6.179, 8.305, 12.706], [-0.547, 2.704, 12.774], [1.079, 7.189, 14.04], [-3.721, 7.996, 14.078], [-1.685, 10.039, 14.073], [3.862, 4.455, 14.115], [1.851, 2.437, 14.139], [-0.95, 5.203, 14.154], [-4.066, 10.381, 15.492], [1.467, 4.846, 15.479], [-1.299, 7.62, 15.46], [-6.145, 8.295, 15.501], [-0.622, 2.773, 15.535], [-3.375, 5.516, 15.42], [-3.718, 7.947, 16.915], [1.807, 2.412, 16.944], [-0.958, 5.19, 16.942], [-5.798, 5.874, 16.907], [-0.264, 0.338, 16.956], [-3.039, 3.112, 16.912], [-6.156, 8.299, 18.356], [-0.622, 2.754, 18.402], [-3.371, 5.518, 18.342], [-4.065, 10.373, 18.348], [1.464, 4.845, 18.327], [-1.298, 7.61, 18.364]]}}, {"contact_face": "(100)", "contact_strains_percent": [3.3, 3.3], "area_angstrom2": 69.0, "formula": "As32Ga17In18Pt48Zr15", "electron_barrier_eV": 0.21, "hole_barrier_eV": 0.31, "interface_energy_J_per_m2": 0.99, "rough_electron_barriers_at_the_semiconductors_upper_and_lower_faces_from_the_field_in_its_middle_eV": [0.16, 0.26], "k_mesh": [4, 4, 1], "largest_force_eV_per_angstrom": 0.065, "relaxation_settled": true, "thickest_mixed_layer_angstrom": 0.0, "contact_atoms": 63, "contact_atoms_over_3.6_angstrom_from_the_semiconductors": 43, "structure_from_the_learned_potential": {"lattice_angstrom": [[8.308, 0.0, 0.0], [0.0, 8.308, 0.0], [-2.001, 0.222, 40.213]], "species": ["Pt", "Pt", "Pt", "Pt", "Pt", "Pt", "Pt", "Pt", "Ga", "Zr", "Zr", "Pt", "Pt", "Zr", "Pt", "Pt", "As", "As", "As", "As", "In", "In", "Ga", "Ga", "Ga", "Ga", "As", "As", "As", "As", "In", "In", "In", "In", "As", "As", "As", "As", "Ga", "Ga", "Ga", "Ga", "As", "As", "As", "As", "In", "In", "In", "In", "As", "As", "As", "As", "Ga", "Ga", "Ga", "Ga", "As", "As", "As", "As", "In", "In", "In", "In", "As", "As", "As", "As", "Ga", "Ga", "Ga", "Ga", "As", "As", "As", "As", "In", "In", "In", "In", "Pt", "Pt", "Pt", "Pt", "Pt", "Pt", "Pt", "Pt", "Zr", "Zr", "Zr", "Zr", "Pt", "Pt", "Pt", "Pt", "Pt", "Pt", "Pt", "Pt", "Pt", "Pt", "Pt", "Pt", "Pt", "Pt", "Pt", "Pt", "Zr", "Zr", "Zr", "Zr", "Pt", "Pt", "Pt", "Pt", "Pt", "Pt", "Pt", "Pt", "Pt", "Pt", "Pt", "Pt", "Zr", "Zr", "Zr", "Zr"], "cartesian_positions_angstrom": [[6.135, 6.047, -13.143], [6.161, 1.763, -13.144], [10.275, 1.824, -13.148], [10.327, 5.989, -13.098], [4.033, 3.932, -13.095], [8.256, 3.886, -13.126], [4.057, -0.28, -13.128], [8.22, 8.075, -13.111], [6.184, 4.436, -11.184], [10.266, 3.683, -11.068], [10.274, 8.233, -11.137], [3.997, 6.004, -11.144], [8.166, 1.777, -11.206], [6.099, -0.363, -11.071], [4.059, 1.78, -11.321], [8.267, 5.987, -11.265], [6.074, 2.31, -9.884], [4.82, 6.365, -8.798], [8.993, 2.136, -8.866], [1.964, 5.964, -9.626], [7.562, 6.264, -8.676], [3.461, 2.054, -8.696], [0.094, 0.109, -7.374], [8.41, 4.157, -7.305], [4.207, -0.008, -7.268], [4.304, 4.236, -7.405], [6.288, 8.355, -5.941], [6.302, 4.115, -5.93], [2.105, -0.035, -5.922], [2.178, 4.181, -5.957], [6.231, 6.231, -4.323], [6.231, 2.077, -4.323], [2.077, 6.231, -4.323], [2.077, 2.077, -4.323], [0.0, 6.231, -2.726], [8.308, 2.077, -2.726], [4.154, 6.231, -2.726], [4.154, 2.077, -2.726], [0.0, 0.0, -1.363], [8.308, 4.154, -1.363], [4.154, 0.0, -1.363], [4.154, 4.154, -1.363], [6.231, 8.308, 0.0], [6.231, 4.154, 0.0], [2.077, 0.0, 0.0], [2.077, 4.154, 0.0], [6.231, 6.231, 1.597], [6.231, 2.077, 1.597], [2.077, 6.231, 1.597], [2.077, 2.077, 1.597], [0.0, 6.231, 3.195], [8.308, 2.077, 3.195], [4.154, 6.231, 3.195], [4.154, 2.077, 3.195], [0.0, 0.0, 4.557], [8.308, 4.154, 4.557], [4.154, 0.0, 4.557], [4.154, 4.154, 4.557], [6.231, 8.302, 5.924], [6.231, 4.15, 5.923], [2.077, -0.007, 5.924], [2.077, 4.151, 5.923], [6.227, 6.226, 7.525], [2.073, 2.072, 7.523], [2.074, 6.226, 7.526], [6.228, 2.072, 7.523], [4.151, 2.069, 9.123], [8.305, 6.223, 9.126], [8.305, 2.069, 9.124], [4.151, 6.224, 9.127], [-0.001, 8.3, 10.491], [4.154, 8.3, 10.491], [-0.0, 4.145, 10.491], [4.153, 4.144, 10.491], [2.076, 8.289, 11.866], [6.23, 4.136, 11.866], [2.076, 4.136, 11.866], [6.23, 8.289, 11.866], [2.072, 6.211, 13.538], [2.068, 2.056, 13.538], [6.226, 2.057, 13.538], [6.222, 6.21, 13.538], [8.297, 2.052, 15.365], [4.143, 6.206, 15.365], [4.143, 2.052, 15.361], [8.297, 6.206, 15.361], [2.064, 4.13, 15.404], [6.218, 8.285, 15.404], [2.064, 8.285, 15.405], [6.218, 4.131, 15.405], [8.297, 4.133, 17.217], [4.142, 8.287, 17.216], [8.296, 8.278, 17.216], [4.141, 4.124, 17.217], [6.22, 2.051, 17.323], [2.067, 2.051, 17.324], [6.221, 6.205, 17.324], [2.066, 6.205, 17.323], [2.068, 4.131, 19.266], [2.069, 8.284, 19.265], [6.223, 4.13, 19.265], [6.222, 8.284, 19.265], [8.301, 6.204, 19.273], [8.3, 2.052, 19.266], [4.146, 6.206, 19.266], [4.147, 2.05, 19.272], [2.066, 6.206, 21.216], [2.065, 2.051, 21.212], [6.224, 6.206, 21.213], [6.224, 2.05, 21.216], [8.296, 4.116, 21.197], [8.298, 8.296, 21.192], [4.145, 4.142, 21.196], [4.141, 8.271, 21.194], [2.076, 4.13, 23.172], [2.066, 8.291, 23.171], [6.216, 4.135, 23.174], [6.225, 8.284, 23.167], [8.3, 6.205, 23.167], [8.305, 2.051, 23.177], [4.151, 6.197, 23.171], [4.142, 2.061, 23.159], [2.086, 6.203, 25.116], [2.063, 2.062, 25.141], [6.215, 6.207, 25.139], [6.226, 2.055, 25.109], [8.305, 4.166, 25.149], [8.29, 8.241, 25.113], [4.135, 4.098, 25.137], [4.145, 8.324, 25.12]]}, "structure_relaxed_in_r2scan": {"lattice_angstrom": [[8.308, 0.0, 0.0], [0.0, 8.308, 0.0], [-2.014, 0.225, 40.15]], "species": ["Pt", "Pt", "Pt", "Pt", "Pt", "Pt", "Pt", "Pt", "Ga", "Zr", "Zr", "Pt", "Pt", "Zr", "Pt", "Pt", "As", "As", "As", "As", "In", "In", "Ga", "Ga", "Ga", "Ga", "As", "As", "As", "As", "In", "In", "In", "In", "As", "As", "As", "As", "Ga", "Ga", "Ga", "Ga", "As", "As", "As", "As", "In", "In", "In", "In", "As", "As", "As", "As", "Ga", "Ga", "Ga", "Ga", "As", "As", "As", "As", "In", "In", "In", "In", "As", "As", "As", "As", "Ga", "Ga", "Ga", "Ga", "As", "As", "As", "As", "In", "In", "In", "In", "Pt", "Pt", "Pt", "Pt", "Pt", "Pt", "Pt", "Pt", "Zr", "Zr", "Zr", "Zr", "Pt", "Pt", "Pt", "Pt", "Pt", "Pt", "Pt", "Pt", "Pt", "Pt", "Pt", "Pt", "Pt", "Pt", "Pt", "Pt", "Zr", "Zr", "Zr", "Zr", "Pt", "Pt", "Pt", "Pt", "Pt", "Pt", "Pt", "Pt", "Pt", "Pt", "Pt", "Pt", "Zr", "Zr", "Zr", "Zr"], "cartesian_positions_angstrom": [[6.14, 6.028, -13.111], [6.182, 1.763, -13.145], [10.291, 1.803, -13.142], [10.345, 6.004, -13.096], [4.039, 3.923, -13.129], [8.277, 3.882, -13.148], [4.069, -0.28, -13.144], [8.236, 8.062, -13.129], [6.223, 4.457, -11.076], [10.291, 3.705, -11.073], [10.308, 8.2, -11.135], [4.023, 5.992, -11.162], [8.21, 1.77, -11.221], [6.136, -0.353, -11.062], [4.072, 1.786, -11.345], [8.28, 5.987, -11.291], [6.095, 2.305, -9.85], [4.834, 6.33, -8.8], [8.99, 2.173, -8.866], [1.977, 5.953, -9.569], [7.582, 6.311, -8.707], [3.458, 2.064, -8.734], [0.076, 0.123, -7.375], [8.378, 4.19, -7.328], [4.181, 0.004, -7.31], [4.276, 4.205, -7.406], [6.27, 8.352, -5.938], [6.281, 4.119, -5.918], [2.091, -0.033, -5.915], [2.155, 4.184, -5.947], [6.231, 6.231, -4.323], [6.231, 2.077, -4.323], [2.077, 6.231, -4.323], [2.077, 2.077, -4.323], [0.0, 6.231, -2.726], [8.308, 2.077, -2.726], [4.154, 6.231, -2.726], [4.154, 2.077, -2.726], [0.0, 0.0, -1.363], [8.308, 4.154, -1.363], [4.154, 0.0, -1.363], [4.154, 4.154, -1.363], [6.231, 8.308, 0.0], [6.231, 4.154, 0.0], [2.077, 0.0, 0.0], [2.077, 4.154, 0.0], [6.231, 6.231, 1.597], [6.231, 2.077, 1.597], [2.077, 6.231, 1.597], [2.077, 2.077, 1.597], [0.0, 6.231, 3.195], [8.308, 2.077, 3.195], [4.154, 6.231, 3.195], [4.154, 2.077, 3.195], [0.0, 0.0, 4.557], [8.308, 4.154, 4.557], [4.154, 0.0, 4.557], [4.154, 4.154, 4.557], [6.231, 8.304, 5.932], [6.231, 4.15, 5.932], [2.076, -0.005, 5.932], [2.077, 4.15, 5.932], [6.23, 6.226, 7.539], [2.075, 2.072, 7.538], [2.075, 6.226, 7.539], [6.229, 2.072, 7.538], [4.152, 2.067, 9.149], [8.306, 6.221, 9.15], [8.306, 2.067, 9.149], [4.152, 6.222, 9.15], [-0.001, 8.298, 10.521], [4.153, 8.298, 10.522], [-0.001, 4.143, 10.522], [4.153, 4.143, 10.521], [2.075, 8.291, 11.884], [6.229, 4.137, 11.884], [2.077, 4.137, 11.884], [6.231, 8.291, 11.884], [2.074, 6.212, 13.542], [2.073, 2.059, 13.542], [6.227, 2.058, 13.542], [6.227, 6.213, 13.542], [8.303, 2.056, 15.379], [4.149, 6.21, 15.379], [4.15, 2.055, 15.381], [8.304, 6.209, 15.38], [2.071, 4.133, 15.433], [6.225, 8.287, 15.434], [2.073, 8.287, 15.433], [6.227, 4.133, 15.432], [8.303, 4.131, 17.205], [4.149, 8.286, 17.205], [8.303, 8.287, 17.203], [4.15, 4.132, 17.203], [6.226, 2.055, 17.342], [2.072, 2.055, 17.342], [6.226, 6.209, 17.342], [2.072, 6.209, 17.342], [2.072, 4.131, 19.264], [2.072, 8.286, 19.266], [6.226, 4.131, 19.265], [6.226, 8.286, 19.265], [8.303, 6.208, 19.265], [8.303, 2.053, 19.265], [4.149, 6.208, 19.265], [4.149, 2.054, 19.265], [2.069, 6.208, 21.199], [2.071, 2.055, 21.199], [6.229, 6.209, 21.198], [6.226, 2.054, 21.2], [8.302, 4.126, 21.167], [8.303, 8.287, 21.17], [4.149, 4.132, 21.169], [4.148, 8.282, 21.166], [2.076, 4.131, 23.142], [2.074, 8.287, 23.142], [6.22, 4.133, 23.143], [6.224, 8.282, 23.139], [8.301, 6.198, 23.146], [8.306, 2.06, 23.144], [4.152, 6.198, 23.141], [4.147, 2.061, 23.14], [2.087, 6.206, 25.078], [2.072, 2.062, 25.097], [6.219, 6.207, 25.097], [6.234, 2.054, 25.071], [8.304, 4.15, 25.118], [8.3, 8.255, 25.074], [4.145, 4.111, 25.094], [4.151, 8.303, 25.099]]}}, {"contact_face": "(100)", "contact_strains_percent": [3.3, 3.3], "area_angstrom2": 86.3, "formula": "As40Ga21In25Pt54Zr16", "electron_barrier_eV": -0.0, "hole_barrier_eV": 0.52, "interface_energy_J_per_m2": 1.16, "rough_electron_barriers_at_the_semiconductors_upper_and_lower_faces_from_the_field_in_its_middle_eV": [0.1, -0.11], "k_mesh": [4, 4, 1], "largest_force_eV_per_angstrom": 0.115, "relaxation_settled": true, "thickest_mixed_layer_angstrom": 2.2, "contact_atoms": 70, "contact_atoms_over_3.6_angstrom_from_the_semiconductors": 43, "structure_from_the_learned_potential": {"lattice_angstrom": [[4.154, 8.308, 0.0], [-8.308, 4.154, 0.0], [-1.29, -0.565, 39.079]], "species": ["Pt", "Pt", "Zr", "Zr", "Pt", "Pt", "Pt", "Zr", "Zr", "Zr", "Pt", "Pt", "Pt", "Pt", "Pt", "Pt", "Pt", "Pt", "Pt", "In", "As", "As", "In", "In", "As", "Zr", "As", "As", "In", "Ga", "Ga", "Ga", "Ga", "Ga", "As", "As", "As", "As", "As", "In", "In", "In", "In", "In", "As", "As", "As", "As", "As", "Ga", "Ga", "Ga", "Ga", "Ga", "As", "As", "As", "As", "As", "In", "In", "In", "In", "In", "As", "As", "As", "As", "As", "Ga", "Ga", "Ga", "Ga", "Ga", "As", "As", "As", "As", "As", "In", "In", "In", "In", "In", "As", "As", "As", "As", "As", "Ga", "Ga", "Ga", "Ga", "Ga", "As", "As", "As", "As", "As", "In", "In", "In", "In", "In", "In", "Ga", "Pt", "Pt", "Pt", "Pt", "Pt", "Pt", "Pt", "Pt", "Pt", "Pt", "Zr", "Zr", "Pt", "Zr", "Zr", "Zr", "Pt", "Pt", "Pt", "Pt", "Pt", "Pt", "Pt", "Pt", "Pt", "Pt", "Pt", "Pt", "Pt", "Pt", "Pt", "Pt", "Pt", "Pt", "Pt", "Zr", "Zr", "Zr", "Zr", "Zr", "Pt", "Pt", "Pt", "Pt", "Pt", "Pt", "Pt", "Pt", "Pt", "Pt"], "cartesian_positions_angstrom": [[-3.82, 6.462, -13.593], [-3.04, 12.388, -13.623], [-4.295, 3.56, -13.645], [2.358, 8.555, -13.574], [1.971, 5.607, -13.594], [-1.349, 3.058, -13.709], [-0.524, 9.053, -13.617], [-0.979, 6.017, -13.501], [-3.493, 9.424, -13.57], [-6.793, 6.862, -13.464], [-2.505, 4.231, -11.637], [-1.857, 10.737, -11.74], [-5.096, 8.106, -11.627], [-4.737, 11.125, -11.66], [-5.356, 5.241, -11.562], [-2.129, 7.958, -11.676], [-0.44, 1.583, -11.474], [0.696, 7.309, -11.753], [0.249, 4.348, -11.703], [0.782, 9.916, -11.081], [-3.17, 6.194, -10.463], [-3.11, 12.402, -10.275], [1.971, 5.683, -9.924], [-2.742, 9.535, -9.441], [-0.026, 2.335, -8.781], [-2.12, 3.988, -8.954], [-0.26, 6.22, -8.619], [-0.025, 10.349, -8.549], [-5.622, 6.731, -9.148], [-4.404, 4.422, -7.447], [-4.116, 8.291, -7.449], [0.029, 0.212, -7.486], [0.095, 4.324, -7.074], [0.017, 8.264, -7.189], [-6.318, 4.164, -5.967], [2.204, 4.192, -5.894], [2.158, 8.278, -5.984], [-2.15, 4.154, -5.958], [-2.118, 8.28, -5.922], [-2.077, 10.385, -4.323], [-6.231, 6.231, -4.323], [2.077, 6.231, -4.323], [-2.077, 2.077, -4.323], [-2.077, 6.231, -4.323], [-4.154, 2.077, -2.726], [-4.154, 6.231, -2.726], [-4.154, 10.385, -2.726], [0.0, 2.077, -2.726], [0.0, 6.231, -2.726], [-4.154, 4.154, -1.363], [-4.154, 8.308, -1.363], [0.0, 0.0, -1.363], [0.0, 4.154, -1.363], [0.0, 8.308, -1.363], [-6.231, 4.154, 0.0], [2.077, 4.154, 0.0], [2.077, 8.308, 0.0], [-2.077, 4.154, 0.0], [-2.077, 8.308, 0.0], [-2.077, 10.385, 1.597], [-6.231, 6.231, 1.597], [2.077, 6.231, 1.597], [-2.077, 2.077, 1.597], [-2.077, 6.231, 1.597], [-4.154, 2.077, 3.195], [-4.154, 6.231, 3.195], [-4.154, 10.385, 3.195], [0.0, 2.077, 3.195], [0.0, 6.231, 3.195], [-4.154, 4.154, 4.557], [-4.154, 8.308, 4.557], [0.0, 0.0, 4.557], [0.0, 4.154, 4.557], [0.0, 8.308, 4.557], [-6.234, 4.14, 5.927], [2.08, 4.146, 5.924], [2.076, 8.3, 5.912], [-2.074, 4.169, 5.933], [-2.079, 8.3, 5.941], [-2.086, 2.071, 7.49], [2.073, 6.23, 7.508], [-6.24, 6.219, 7.512], [-2.094, 10.379, 7.536], [-2.075, 6.235, 7.563], [0.012, 10.368, 9.098], [-0.022, 2.02, 9.11], [-4.191, 6.277, 9.133], [0.04, 6.142, 9.144], [-4.183, 10.445, 9.156], [0.07, 8.25, 10.428], [-4.145, 4.159, 10.426], [-4.204, 8.392, 10.499], [0.047, 4.032, 10.51], [-8.25, 4.175, 10.576], [-2.051, 8.278, 11.698], [-2.094, 4.229, 11.811], [-6.238, 8.049, 11.945], [-6.11, 4.134, 11.964], [2.034, 8.601, 11.977], [-1.659, 10.189, 13.381], [-2.248, 6.327, 13.416], [-5.432, 6.031, 13.786], [-2.47, 2.582, 13.802], [0.82, 4.981, 13.966], [-4.303, 11.732, 13.97], [1.015, 7.944, 14.157], [-0.158, 9.714, 15.541], [-0.628, 6.689, 15.573], [-3.512, 7.115, 15.667], [-3.932, 4.269, 15.654], [-3.047, 10.049, 15.719], [-1.392, 0.951, 15.736], [-0.968, 3.798, 15.736], [2.35, 6.322, 15.776], [-6.835, 4.73, 15.781], [-6.387, 7.556, 15.84], [-2.283, 5.482, 17.547], [-5.559, 3.014, 17.561], [-1.809, 8.38, 17.581], [1.056, 7.999, 17.591], [-4.695, 8.793, 17.625], [0.246, 2.186, 17.645], [-2.698, 2.582, 17.65], [0.643, 5.112, 17.688], [-5.127, 5.896, 17.704], [-4.315, 11.713, 17.702], [-6.397, 7.583, 19.624], [-0.601, 6.748, 19.596], [-3.053, 10.048, 19.602], [-1.437, 0.92, 19.609], [-3.9, 4.244, 19.621], [-3.477, 7.161, 19.615], [2.319, 6.328, 19.616], [-0.18, 9.639, 19.59], [-6.808, 4.657, 19.625], [-1.011, 3.84, 19.613], [-5.153, 5.908, 21.568], [0.66, 5.087, 21.567], [-1.834, 8.395, 21.567], [-4.314, 11.713, 21.55], [-2.666, 2.58, 21.557], [-4.739, 8.81, 21.565], [1.064, 7.979, 21.546], [-5.57, 3.006, 21.552], [0.241, 2.178, 21.553], [-2.241, 5.497, 21.568], [-6.41, 7.557, 23.531], [-0.611, 6.729, 23.554], [-3.1, 10.069, 23.515], [-1.392, 0.912, 23.478], [-3.893, 4.254, 23.527], [-3.498, 7.154, 23.542], [2.31, 6.346, 23.528], [-0.177, 9.642, 23.492], [-6.798, 4.678, 23.532], [-0.988, 3.836, 23.515]]}, "structure_relaxed_in_r2scan": {"lattice_angstrom": [[4.154, 8.308, 0.0], [-8.308, 4.154, 0.0], [-1.187, -0.532, 39.091]], "species": ["Pt", "Pt", "Zr", "Zr", "Pt", "Pt", "Pt", "Zr", "Zr", "Zr", "Pt", "Pt", "Pt", "Pt", "Pt", "Pt", "Pt", "Pt", "Pt", "In", "As", "As", "In", "In", "As", "Zr", "As", "As", "In", "Ga", "Ga", "Ga", "Ga", "Ga", "As", "As", "As", "As", "As", "In", "In", "In", "In", "In", "As", "As", "As", "As", "As", "Ga", "Ga", "Ga", "Ga", "Ga", "As", "As", "As", "As", "As", "In", "In", "In", "In", "In", "As", "As", "As", "As", "As", "Ga", "Ga", "Ga", "Ga", "Ga", "As", "As", "As", "As", "As", "In", "In", "In", "In", "In", "As", "As", "As", "As", "As", "Ga", "Ga", "Ga", "Ga", "Ga", "As", "As", "As", "As", "As", "In", "In", "In", "In", "In", "In", "Ga", "Pt", "Pt", "Pt", "Pt", "Pt", "Pt", "Pt", "Pt", "Pt", "Pt", "Zr", "Zr", "Pt", "Zr", "Zr", "Zr", "Pt", "Pt", "Pt", "Pt", "Pt", "Pt", "Pt", "Pt", "Pt", "Pt", "Pt", "Pt", "Pt", "Pt", "Pt", "Pt", "Pt", "Pt", "Pt", "Zr", "Zr", "Zr", "Zr", "Zr", "Pt", "Pt", "Pt", "Pt", "Pt", "Pt", "Pt", "Pt", "Pt", "Pt"], "cartesian_positions_angstrom": [[-3.948, 6.386, -13.705], [-3.12, 12.268, -13.74], [-4.407, 3.537, -13.685], [2.288, 8.49, -13.647], [1.905, 5.57, -13.671], [-1.508, 3.04, -13.673], [-0.627, 8.991, -13.673], [-1.031, 6.001, -13.598], [-3.555, 9.331, -13.629], [-6.896, 6.827, -13.568], [-2.724, 4.563, -11.719], [-1.93, 10.625, -11.798], [-5.229, 8.026, -11.754], [-4.803, 11.051, -11.762], [-5.615, 5.164, -11.675], [-2.279, 7.749, -11.782], [-0.314, 1.412, -11.712], [0.617, 7.312, -11.811], [0.099, 4.34, -11.769], [0.948, 10.041, -11.253], [-3.613, 6.318, -10.298], [-3.203, 12.211, -10.23], [1.868, 5.703, -10.01], [-2.363, 9.394, -9.436], [-0.142, 2.343, -8.606], [-2.059, 4.152, -9.091], [-0.28, 6.203, -8.524], [0.179, 10.294, -8.616], [-5.946, 7.067, -9.186], [-4.298, 4.375, -7.491], [-4.037, 8.36, -7.526], [0.061, 0.176, -7.451], [0.091, 4.285, -6.966], [0.083, 8.276, -7.187], [-6.243, 4.162, -5.996], [2.276, 4.187, -5.888], [2.195, 8.272, -5.949], [-2.142, 4.159, -5.912], [-2.069, 8.293, -5.913], [-2.077, 10.385, -4.323], [-6.231, 6.231, -4.323], [2.077, 6.231, -4.323], [-2.077, 2.077, -4.323], [-2.077, 6.231, -4.323], [-4.154, 2.077, -2.726], [-4.154, 6.231, -2.726], [-4.154, 10.385, -2.726], [0.0, 2.077, -2.726], [0.0, 6.231, -2.726], [-4.154, 4.154, -1.363], [-4.154, 8.308, -1.363], [0.0, 0.0, -1.363], [0.0, 4.154, -1.363], [0.0, 8.308, -1.363], [-6.231, 4.154, 0.0], [2.077, 4.154, 0.0], [2.077, 8.308, 0.0], [-2.077, 4.154, 0.0], [-2.077, 8.308, 0.0], [-2.077, 10.385, 1.597], [-6.231, 6.231, 1.597], [2.077, 6.231, 1.597], [-2.077, 2.077, 1.597], [-2.077, 6.231, 1.597], [-4.154, 2.077, 3.195], [-4.154, 6.231, 3.195], [-4.154, 10.385, 3.195], [0.0, 2.077, 3.195], [0.0, 6.231, 3.195], [-4.154, 4.154, 4.557], [-4.154, 8.308, 4.557], [0.0, 0.0, 4.557], [0.0, 4.154, 4.557], [0.0, 8.308, 4.557], [-6.235, 4.158, 5.917], [2.079, 4.163, 5.918], [2.074, 8.298, 5.898], [-2.075, 4.183, 5.924], [-2.08, 8.32, 5.93], [-2.096, 2.072, 7.47], [2.075, 6.242, 7.523], [-6.232, 6.236, 7.514], [-2.101, 10.401, 7.538], [-2.073, 6.256, 7.556], [0.009, 10.392, 9.074], [-0.034, 2.039, 9.079], [-4.178, 6.319, 9.124], [0.03, 6.172, 9.144], [-4.183, 10.481, 9.164], [0.047, 8.294, 10.426], [-4.13, 4.188, 10.4], [-4.212, 8.427, 10.517], [0.021, 4.045, 10.489], [-8.234, 4.228, 10.582], [-2.055, 8.332, 11.694], [-2.101, 4.264, 11.814], [-6.264, 8.03, 11.906], [-6.08, 4.162, 11.928], [2.014, 8.591, 11.991], [-1.658, 10.247, 13.41], [-2.2, 6.382, 13.431], [-5.437, 6.014, 13.816], [-2.453, 2.589, 13.806], [0.843, 4.937, 13.969], [-4.291, 11.686, 14.014], [1.043, 7.904, 14.168], [-0.134, 9.679, 15.578], [-0.596, 6.664, 15.626], [-3.502, 7.102, 15.689], [-3.934, 4.234, 15.694], [-3.03, 10.028, 15.751], [-1.388, 0.938, 15.763], [-0.956, 3.788, 15.752], [2.349, 6.294, 15.804], [-6.836, 4.71, 15.796], [-6.374, 7.55, 15.859], [-2.276, 5.468, 17.542], [-5.558, 2.994, 17.562], [-1.799, 8.359, 17.611], [1.07, 7.982, 17.596], [-4.684, 8.788, 17.617], [0.254, 2.165, 17.631], [-2.675, 2.571, 17.671], [0.653, 5.088, 17.712], [-5.127, 5.876, 17.72], [-4.319, 11.705, 17.721], [-6.391, 7.562, 19.621], [-0.592, 6.734, 19.6], [-3.044, 10.038, 19.608], [-1.431, 0.905, 19.612], [-3.891, 4.227, 19.613], [-3.466, 7.14, 19.614], [2.326, 6.31, 19.614], [-0.172, 9.626, 19.59], [-6.798, 4.636, 19.62], [-1.01, 3.828, 19.612], [-5.141, 5.891, 21.545], [0.659, 5.075, 21.543], [-1.817, 8.38, 21.547], [-4.316, 11.709, 21.535], [-2.661, 2.57, 21.54], [-4.73, 8.796, 21.53], [1.076, 7.968, 21.531], [-5.554, 2.986, 21.529], [0.248, 2.163, 21.521], [-2.238, 5.476, 21.543], [-6.404, 7.546, 23.473], [-0.594, 6.715, 23.511], [-3.076, 10.042, 23.463], [-1.407, 0.921, 23.465], [-3.881, 4.223, 23.487], [-3.485, 7.146, 23.486], [2.318, 6.318, 23.475], [-0.165, 9.631, 23.473], [-6.802, 4.658, 23.471], [-0.988, 3.805, 23.496]]}}], "notes_on_the_results": {"notes": ["at electron barriers under 0.17 eV the Fermi level is inside r²SCAN's own conduction band, whose electrons may hold the barrier up", "in 2 of its 4 cells the two crystals have mixed, so the interface isn't abrupt: the barrier there is that of the mixed layer found, and not of the contact's own crystal and face, and the interface energy includes the heat of that reaction, as far as this thin cell and short search let it go", "the search could add or remove atoms at the chemical potentials given, as if from a reservoir, and the interface energy includes what that gained; had the two crystals been their only source, with pure elements left over or the alloy's proportions shifted, the same cells would give 1.57 J/m², or less if those elements reacted in turn", "along (001) this ordered alloy is a stack of pure planes, and the search tried only three of each face's four endings, so which parent compound's layer meets the contact, and a surplus of up to a plane, may come from that limit or from only a slight preference", "the calculated gap is 0.2 to 0.4 eV narrower than the measured one"]}, "run_times": ["structure search with the learned potential PET-MAD, 4 runs (107 to 159 atoms): 521 to 949 s each on 16 vCPUs (AMD EPYC).", "r²SCAN relaxation in our DFT code, 4 runs (107 to 159 atoms): 140 to 569 s each on 16 vCPUs (AMD EPYC).", "r²SCAN single point in our DFT code (159 atoms): 934 s on 60 vCPUs (Intel Xeon).", "r²SCAN single point in our DFT code, 2 runs (107 to 130 atoms): 90 to 371 s each on 16 vCPUs (AMD EPYC).", "r²SCAN single point in our DFT code (156 atoms): 362 s on 60 vCPUs (Intel Xeon)."]}